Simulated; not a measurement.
{"formula": "Rb2AgNbS4", "space_group": "Fddd", "property": "point defect", "of": {"defect": "Ba on Rb's site"}, "method": {"name": "DD-RSH-CAM supercell at one k-point, with the atoms held where r²SCAN+rVV10 left them after a search in PBEsol, and corrected for its size", "program": "VASP 6.6.1, with our DFT code for the band gap and the permittivities, and pydefect 0.10.1 for the correction", "known_error": "Seventeen donors' levels were 0.19 eV from measured ones on average, but the six deeper than 0.1 eV were 0.4 off and the worst 1.7."}, "notes": ["Charges from +1 to −1 were calculated, in a supercell of 48 atoms whose images lie 11.1 Å apart. There, at one mean-value k-point, away from Γ, VASP relaxed eleven defect structures with PBEsol, and then, with r²SCAN+rVV10, the best at each charge that the defect held. A relaxation stops, often at its first step in the second functional, once it is predicted to gain under 4 meV more in the first or 8 meV in the second, and that gain is counted. One that runs out of steps may have up to 50 meV left. The size correction (after Kumagai and Oba) uses a static permittivity of 5.6 to 7.9 by axis.", "VASP then ran DD-RSH-CAM on three of the defect's structures and on the perfect cell, with the atoms held. Those are the states that were stable in r²SCAN or might become so, and the hybrid hasn't tested any other charge. The valence-band top is the perfect cell's highest level, moved by r²SCAN's step from its k-point to the true top, and the gap of 4.2 eV is DD-RSH-CAM's by our DFT code. DD-RSH-CAM's share of exact exchange falls from 100% at short range to 25% at long range, which is the inverse of the crystal's electronic permittivity, and is half way between at 0.4 Å. Where a band edge is made of d levels whose shell isn't full, DD-RSH-CAM's gap can be far too wide: by 1 to 3 eV in the monoxides from MnO to NiO (Liu et al., 2020, J. Phys.: Condens. Matter 32, 015502). In our tests it is 0.7 eV too wide in TiO₂, whose shell is empty, and in LiCoO₂, whose cobalt has no moment, it is 6.5 eV where HSE06 gives 4.2.", "Only the nearest neighbours are listed, so longer bonds may be left out.", "The remaining notes are on the crystal's structure and ground state.", "r²SCAN+rVV10 puts Cu's and Ag's filled d levels too high, so such a compound's gap is typically 0.6 to 1.1 eV too narrow, and can close."], "caution": "Some of these results are doubtful; see the notes after them.", "values": {"host_band_gap_eV": 4.22, "stable_charges": [1, 0], "further_charges_may_be_stable": true, "transition_levels": [{"charges": "+1/0", "above_valence_band_eV": 3.12, "below_conduction_band_eV": 1.1}]}, "structure": {"origin_choice": 2, "cell": {"a": 5.906, "b": 13.459, "c": 23.266}, "sites": [["Rb", "16g", 0.125, 0.125, 0.4443], ["Ag", "8a", 0.125, 0.125, 0.125], ["Nb", "8b", 0.125, 0.125, 0.625], ["S", "32h", 0.0917, 0.2737, 0.9322]], "relaxed_in": "r²SCAN+rVV10", "starting_structure": "a measured one from the Crystallography Open Database"}, "ground_state": {"method": "r²SCAN+rVV10", "program": "our DFT code", "energy_above_hull_meV_per_atom": 0, "magnetic_order": "none"}, "notes_on_the_results": {"notes": ["As the Fermi level rises through the gap, the defect's charge goes from +1 to 0. (+1/0) lies 3.12 eV above the valence-band top and 1.10 eV below the conduction-band bottom. No negative state was found to be stable in the gap (but no starting structure put a second electron into the first one's distortion).", "Counting from the valence-band top, the study from r²SCAN+rVV10's energies, in HSE06's gap of 3.1 eV, has (+1/0) at 2.29 eV. That puts (+1/0) 0.84 eV below HSE06's conduction-band bottom. That study's energy at a charge of 0 isn't plain r²SCAN's, whose self-interaction tends to spread a carrier. The trapped electron's energy is taken from its orbital, as calculated in the same structure without that carrier.", "At a charge of +1, it has 8 S at 3.28 to 3.76 Å, 2 Ag at 3.92 to 3.95 Å and 2 Nb at 3.94 Å, where Rb had 8 S at 3.42 to 3.74 Å, 2 Ag at 4.01 Å and 2 Nb at 4.01 Å. At a charge of 0, with one unpaired electron and 89% of the atoms' spin on one Nb, it has 8 S at 3.23 to 3.78 Å, 2 Nb at 3.91 to 3.96 Å and 2 Ag at 3.93 Å, where Rb had 8 S at 3.42 to 3.74 Å, 2 Ag at 4.01 Å and 2 Nb at 4.01 Å.", "With self-interaction taken out, the study in r²SCAN traps an electron 0.84 eV from the conduction-band bottom, at a charge of 0. Methods can differ by half an eV or more on such a carrier, even on one structure.", "At a charge of −1 the extra electrons spread widely from each of the search's usual starting structures that settled in PBEsol, whose conduction band lies too low. So four distorted starting structures were relaxed again at a k-point where that band lies 0.16 eV higher. None gave a settled structure with those electrons localised in the gap. A DX centre isn't ruled out."]}, "run_times": {"this_property": ["Our DFT code, r²SCAN DFPT permittivity and Born charges with their ground state (16 atoms, 40 k-points, further k-points of its own for the field's response): 16 s on 16 vCPUs (AMD EPYC).", "Our DFT code, RPA@r²SCAN dielectric matrix at one q-point with its ground state (16 atoms, 3 k-points, 1,929 empty bands, 150 eV screening cutoff): 88 s on 16 vCPUs (AMD EPYC).", "Our DFT code, DD-RSH-CAM single point (16 atoms, 24 k-points): 1.9 min on 16 vCPUs (AMD EPYC).", "Our DFT code, DD-RSH-CAM's screened stand-in single point with band energies (16 atoms, 24 k-points, bands at 2 k-points): 2.1 min on 16 vCPUs (AMD EPYC).", "Our DFT code, r²SCAN single point, 2 runs (16 atoms): 11 s (20 k-points) and 24 s (120 k-points) on 4 vCPUs (AMD EPYC).", "Our DFT code, r²SCAN single point with band energies (16 atoms, 20 k-points, bands at 64 k-points): 11 s on 16 vCPUs (AMD EPYC).", "Our DFT code, r²SCAN single point with band energies (16 atoms, 20 k-points, bands at 20 k-points): 22 s on 4 vCPUs (AMD EPYC).", "Our DFT code, HSE06 single point with band energies (16 atoms, 24 k-points, bands at 2 k-points): 3.4 min on 16 vCPUs (AMD EPYC).", "Our DFT code, r²SCAN single point with band energies (16 atoms, 75 k-points, bands at 4 k-points): 19 s on 4 vCPUs (AMD EPYC).", "Our DFT code, r²SCAN DFPT Γ-point phonons, permittivity and Born charges with their ground state (16 atoms, 40 k-points, further k-points of its own for the field's response): 55 s on 16 vCPUs (AMD EPYC).", "pydefect, finite-size charge corrections, 19 runs: 2 to 3 s each on 4 vCPUs, summing to 45 s.", "Its runs, timed or not, include those on the perfect crystal, and the semilocal search for the defect's structures."]}}